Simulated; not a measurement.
{"formula": "Pd2PtSn", "space_group": "P4/mmm", "property": "plasma frequency and Fermi velocity", "method": {"name": "r²SCAN", "program": "The DFT code and BoltzTraP2 26.3.1", "known_error": "In our tests on 28 metals, its plasma frequencies missed the measured ones by 13% in the median and were mostly too high, most of all in the magnets Fe and FeSn, at 1.7 and 2.6 times the measured."}, "notes": ["BoltzTraP2 interpolated the bands from 292 irreducible k-points. The sums over the Fermi surface are at 300 K, without spin–orbit coupling. The plasma frequency is Drude's, unscreened. All electrons are taken to have one mean free path λ, which isn't calculated. Correlations that make electrons heavier are left out."], "values": {"plasma_frequency_eV": 1.91, "rms_fermi_velocity_1e5_m_per_s": 3.38, "resistivity_times_mean_free_path_1e-16_ohm_m2": 48.9, "lowest_plasma_frequency_eV": 1.84, "highest_plasma_frequency_eV": 2.05, "resistivity_times_mean_free_path_along_best_axis_1e-16_ohm_m2": 38.7, "resistivity_times_mean_free_path_along_worst_axis_1e-16_ohm_m2": 56.3}, "structure": {"cell": {"a": 3.991, "c": 4.043}, "sites": [["Pd", "2e", 0, 0.5, 0.5], ["Pt", "1a", 0, 0, 0], ["Sn", "1c", 0.5, 0.5, 0]], "relaxed_in": "r²SCAN", "starting_structure": "a calculated one from the Alexandria database"}, "ground_state": {"method": "r²SCAN", "program": "dft", "energy_above_hull_meV_per_atom": 0, "magnetic_order": "none"}, "notes_on_the_results": {"notes": ["The plasma frequency is 1.84 eV in the ab plane and 2.05 along c, with a root mean square of 1.91. On their own k-mesh, these sums have 0.20 states per eV and atom at the Fermi level.", "The resistivity times λ is 56.3 × 10⁻¹⁶ Ω m² in the ab plane and 38.7 along c, with a harmonic mean of 48.9."]}, "run_times": {"this_property": ["r²SCAN single point with band energies, 3 runs (4 atoms, 686 k-points): from 9 s (bands at 115 k-points) to 25 s (bands at 292 k-points) on 4 vCPUs (AMD EPYC), summing to 49 s.", "BoltzTraP2, band interpolation and Boltzmann transport, 2 runs (4 atoms, 5 bands): 4 s (115 irreducible k-points) and 7 s (292 irreducible k-points) on 4 vCPUs (Intel Xeon).", "Together these used 4.0 vCPU-minutes."]}}